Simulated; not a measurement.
{"material": "amorphous Hf₄₈La₃₇Al₁₅ oxide", "family": "amorphous high-κ oxides", "design": {"base": "Hf", "second": "La", "second_percent": 37, "third": "Al", "third_percent": 15, "fourth": null, "fourth_percent": 0, "nitrogen": 0}, "nominal_atomic_percent": {"Al": 5.47, "Hf": 17.52, "La": 13.5, "O": 63.5}, "method": "One cell of this glass, which learned potentials quenched from the melt and DFT then relaxed. One cell's values scatter about the glass's. Springs kept the hot anions from pairing. So fast a quench leaves more disorder than a real glass has, and the composition may really crystallise or unmix. VASP then calculated the cells in r²SCAN+rVV10 at one k-point, without spin. A cell counts as relaxed if no force is over 0.15 eV/Å. A learned potential proposes how the ions follow a strain or a field, and directions in which it slides are pinned. That can leave one cell's modulus a fifth too high. The moduli are Voigt's averages, an upper bound. Neighbours are counted within 1.32 times the cation's usual distance to its three nearest anions, and their means are over the cations. The mean bond length averages each kind of bond's median. The formation energy is from the elements' crystals and molecules, whose runs had their own cutoff and k-meshes, with no correction. The electrons' responses are plain r²SCAN's. The spectrum is of independent electrons on a finer mesh, with the empty bands raised by HSE06's shift. Tauc's line is fitted where α is 30,000 to 200,000 per cm, and no gap is given where it ends well below the cells' lowest transitions. The index is at 633 nm, from ε∞ in a finite field, with that spectrum's dispersion.", "check_against_measurements": {"summary": "Against measurements on dense films and bulk glasses of oxides and oxynitrides, this method's mean error, and its root-mean-square error in a change, were: density 1% low and 5% (45 cases); Young's modulus 18% low and 21% (29 cases); index 1% high and 3% (34 cases); dielectric constant κ 3% low and 37% (76 cases); Tauc gap 13% low and 23% (31 cases, and 1 with no value). Over amorphous materials of all sorts, they were 1% high and 2% for 50 bond lengths, and 1% high and 13% for 53 coordination numbers. No formation energy or thermal conductivity was compared.", "properties": {"density": {"bar": "met", "least_change_taken_as_resolved": "12%"}, "Young's modulus": {"bar": "missed, with an error in a change of 21% (23% among films), against a bar of 11% and 64% for predicting no change", "least_change_taken_as_resolved": "26%"}, "refractive index": {"bar": "missed, with an error in a change of 4.1% among films, against a bar of 3.5% and 19% for predicting no change", "least_change_taken_as_resolved": "7%"}, "dielectric constant κ": {"bar": "missed, with an error in a change of 37% (45% among films), against a bar of 15% and 90% for predicting no change", "least_change_taken_as_resolved": "57%"}, "Tauc gap": {"bar": "missed, with an error in a change of 23%, against a bar of 9% and 39% for predicting no change", "least_change_taken_as_resolved": "26%"}, "mean bond length": {"bar": "missed, with an error in a change of 2.7% among films, against a bar of 2% and 22% for predicting no change", "least_change_taken_as_resolved": "4%"}, "mean coordination number": {"bar": "missed, with an error in a change of 13% (15% among films), against a bar of 10% and 69% for predicting no change", "least_change_taken_as_resolved": "17%"}}}, "known_limit": "In the comparison with measurements, five of nine films with much La or Zr had a calculated κ of 1.6 to 1.8 times the measured one, though two of LaLuO₃ had a third too little. So a rise in κ that comes from adding either may not be real.", "atoms_in_the_cell": {"Al": 6, "Hf": 18, "La": 14, "O": 66}, "density_g_per_cm3": 7.199, "youngs_modulus_gpa": 99.556, "mean_coordination": 6.079, "mean_bond_length_angstrom": 2.225, "formation_energy_ev_per_atom": -3.675, "static_dielectric_constant": 19.193, "refractive_index": 1.999, "tauc_gap_ev": 5.557, "bulk_modulus_gpa": 101.418, "shear_modulus_gpa": 37.248, "electronic_dielectric_constant": 3.888, "hse06_gap_between_levels_at_gamma_ev": 5.45, "failures": [], "structure_from_the_learned_potential": {"cubic_cell_side_angstrom": 11.379, "positions_angstrom": {"Al": [[1.902, 2.737, 6.398], [3.963, 10.93, 8.685], [10.561, 3.577, 4.624], [3.241, 11.216, 5.917], [8.379, 4.859, 5.197], [5.815, 1.519, 9.362]], "Hf": [[3.223, 0.721, 0.521], [6.059, 10.157, 6.44], [10.724, 7.254, 5.026], [0.332, 1.926, 0.408], [4.441, 7.388, 8.025], [6.371, 7.298, 4.782], [0.118, 7.454, 8.857], [8.828, 5.267, 10.72], [2.879, 8.253, 5.262], [9.083, 10.741, 7.864], [8.933, 3.437, 2.186], [5.864, 6.548, 10.901], [8.696, 2.007, 10.278], [8.49, 6.876, 2.275], [4.712, 4.613, 5.52], [6.554, 4.026, 8.068], [3.046, 8.31, 10.883], [8.675, 9.724, 4.465]], "La": [[6.485, 9.967, 10.16], [9.151, 10.887, 1.314], [0.067, 0.235, 5.149], [6.753, 1.802, 4.769], [0.655, 11.067, 9.17], [0.563, 5.526, 1.734], [2.771, 4.017, 9.928], [4.037, 6.358, 2.381], [2.891, 2.641, 3.291], [5.77, 2.868, 1.089], [10.924, 4.374, 7.81], [1.305, 9.378, 2.275], [8.149, 7.249, 7.863], [5.3, 9.874, 2.37]], "O": [[6.766, 1.324, 10.879], [1.755, 1.135, 10.554], [5.046, 3.116, 9.258], [8.58, 11.304, 9.68], [4.917, 8.073, 0.5], [7.962, 3.604, 0.307], [9.565, 11.304, 3.637], [1.239, 7.451, 4.473], [0.943, 5.692, 9.186], [7.451, 2.186, 2.614], [4.533, 0.761, 2.1], [4.078, 9.6, 6.441], [8.462, 7.501, 5.15], [6.967, 10.168, 0.894], [3.517, 2.728, 0.527], [10.829, 6.887, 7.066], [11.254, 10.276, 0.882], [10.442, 9.298, 5.302], [9.677, 5.315, 1.152], [10.733, 0.353, 7.251], [6.562, 9.448, 4.529], [4.998, 3.558, 3.758], [9.552, 3.773, 9.582], [10.654, 1.368, 10.095], [0.837, 3.774, 0.121], [9.71, 1.868, 0.975], [5.964, 7.981, 6.678], [2.011, 10.157, 4.984], [2.073, 7.373, 1.046], [2.638, 0.022, 7.689], [2.319, 1.319, 5.413], [2.706, 7.396, 7.102], [2.432, 4.778, 2.716], [0.213, 2.818, 5.766], [1.637, 3.145, 8.063], [7.972, 11.141, 5.976], [6.252, 7.741, 9.291], [8.324, 5.115, 3.29], [6.67, 5.391, 5.182], [10.252, 9.247, 8.45], [8.641, 8.922, 2.645], [1.37, 8.733, 9.793], [1.578, 1.072, 1.859], [7.43, 2.251, 8.607], [4.397, 0.44, 10.179], [9.778, 6.705, 9.631], [3.584, 8.605, 3.32], [5.61, 0.074, 8.125], [4.357, 6.607, 4.849], [2.87, 3.915, 5.569], [7.091, 5.326, 9.614], [5.042, 5.468, 7.515], [8.853, 3.107, 4.813], [4.972, 0.278, 5.371], [7.494, 9.521, 7.876], [10.905, 3.424, 2.927], [7.724, 6.83, 0.366], [6.443, 7.217, 2.806], [8.28, 4.882, 7.079], [10.449, 7.073, 2.984], [3.864, 6.598, 9.891], [10.25, 5.206, 5.212], [5.829, 3.154, 6.396], [4.073, 9.259, 9.248], [5.116, 5.133, 0.68], [3.012, 10.013, 0.685]]}}, "structure_relaxed_by_dft": {"cubic_cell_side_angstrom": 11.372, "positions_angstrom": {"Al": [[1.907, 2.732, 6.401], [3.966, 10.921, 8.685], [10.556, 3.582, 4.623], [3.235, 11.202, 5.903], [8.375, 4.85, 5.203], [5.807, 1.517, 9.356]], "Hf": [[3.21, 0.706, 0.542], [6.047, 10.148, 6.442], [10.715, 7.256, 5.022], [0.328, 1.928, 0.406], [4.44, 7.378, 8.03], [6.367, 7.318, 4.788], [0.119, 7.471, 8.847], [8.812, 5.269, 10.703], [2.884, 8.237, 5.261], [9.065, 10.746, 7.87], [8.926, 3.446, 2.174], [5.853, 6.535, 10.886], [8.683, 2.011, 10.282], [8.478, 6.872, 2.264], [4.731, 4.613, 5.5], [6.55, 4.023, 8.056], [3.039, 8.304, 10.89], [8.671, 9.722, 4.447]], "La": [[6.475, 9.957, 10.149], [9.15, 10.874, 1.289], [0.06, 0.245, 5.12], [6.799, 1.749, 4.776], [0.671, 11.07, 9.136], [0.554, 5.525, 1.738], [2.779, 4.016, 9.92], [4.053, 6.314, 2.391], [2.884, 2.64, 3.296], [5.756, 2.854, 1.099], [10.924, 4.383, 7.811], [1.306, 9.315, 2.332], [8.148, 7.231, 7.853], [5.296, 9.848, 2.354]], "O": [[6.753, 1.329, 10.868], [1.749, 1.122, 10.558], [5.036, 3.11, 9.231], [8.568, 11.28, 9.701], [4.919, 8.066, 0.498], [7.943, 3.612, 0.306], [9.524, 11.326, 3.63], [1.237, 7.46, 4.465], [0.942, 5.703, 9.182], [7.446, 2.193, 2.625], [4.536, 0.765, 2.107], [4.064, 9.589, 6.431], [8.464, 7.54, 5.16], [6.967, 10.176, 0.888], [3.508, 2.715, 0.532], [10.822, 6.894, 7.057], [11.234, 10.192, 0.926], [10.468, 9.307, 5.238], [9.655, 5.311, 1.151], [10.717, 0.357, 7.234], [6.555, 9.458, 4.521], [4.968, 3.658, 3.691], [9.542, 3.764, 9.575], [10.636, 1.344, 10.102], [0.837, 3.774, 0.119], [9.696, 1.882, 0.967], [5.948, 7.988, 6.676], [2.011, 10.151, 4.958], [2.072, 7.339, 1.043], [2.646, 0.022, 7.679], [2.316, 1.314, 5.408], [2.696, 7.39, 7.103], [2.396, 4.775, 2.737], [0.23, 2.826, 5.752], [1.637, 3.132, 8.068], [7.959, 11.14, 5.983], [6.243, 7.729, 9.274], [8.32, 5.119, 3.3], [6.688, 5.42, 5.202], [10.251, 9.251, 8.438], [8.632, 8.915, 2.634], [1.378, 8.746, 9.784], [1.566, 1.077, 1.87], [7.422, 2.242, 8.597], [4.388, 0.43, 10.185], [9.773, 6.698, 9.621], [3.591, 8.577, 3.321], [5.612, 0.071, 8.128], [4.363, 6.612, 4.857], [2.898, 3.9, 5.588], [7.083, 5.324, 9.595], [5.051, 5.46, 7.51], [8.852, 3.105, 4.836], [4.964, 0.276, 5.375], [7.495, 9.508, 7.863], [10.889, 3.425, 2.923], [7.71, 6.822, 0.357], [6.449, 7.206, 2.808], [8.29, 4.878, 7.085], [10.442, 7.072, 2.98], [3.859, 6.589, 9.888], [10.238, 5.211, 5.203], [5.87, 3.158, 6.351], [4.072, 9.248, 9.242], [5.092, 5.115, 0.658], [3.02, 9.995, 0.707]]}}, "run_times": ["melt and quench on the learned potential PET-MAD-S 1.6 (with VASP's single points, to correct its pressure), 6 runs (96 to 104 atoms): 7,357 to 12,151 s each on 4 vCPUs (AMD EPYC).", "r²SCAN+rVV10 relaxation in VASP, 6 runs (96 to 104 atoms): 621 to 2,194 s each on 16 vCPUs (AMD EPYC, Intel Xeon).", "r²SCAN response to a field in VASP, 4 runs (96 to 104 atoms): 1,416 to 3,282 s each on 16 vCPUs (AMD EPYC, Intel Xeon).", "r²SCAN+rVV10 force constants in VASP, 4 runs (96 to 104 atoms): 883 to 1,784 s each on 16 vCPUs (AMD EPYC, Intel Xeon).", "r²SCAN+rVV10 elastic constants in VASP, 6 runs (96 to 104 atoms): 1,589 to 5,209 s each on 16 vCPUs (AMD EPYC, Intel Xeon).", "HSE06 levels in VASP, 4 runs (96 to 104 atoms): 322 to 512 s each on 16 vCPUs (AMD EPYC, Intel Xeon).", "r²SCAN optical spectrum in VASP, 4 runs (96 to 104 atoms): 1,079 to 1,637 s each on 16 vCPUs (AMD EPYC, Intel Xeon)."]}